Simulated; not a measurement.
{"fragment": "Ru(EtCp)2", "formula": "RuC14H18", "covered_by": "H*, 22 in the cell, or 13.6 a nm²", "abbreviations": {"EtCp": "ethylcyclopentadienyl, C7H9"}, "face": "RuAl(100)", "about": "Part of a network of reactions for the thermal atomic layer deposition of RuAl on itself. The slab was cut from the crystal at rev-vdW-DF2's lattice (a = 2.993 Å), and is 8.8 Å thick, with its lowest 57% of atoms held and Al outermost. In rev-vdW-DF2 it had the lowest surface energy of 8 endings of 5 low-index faces that aren't polar, each in its smallest cell, at chemical potentials midway between those of the film's equilibria with its two neighbouring solids. In rev-vdW-DF2's tests of this slab with Cl, CO and an adatom, a finer k-mesh than the energies' moved an energy of adsorption by up to 0.02 eV (0.9%), a wider cell (where the site was the same) by 0.02 eV (0.9%), and more held layers by 0.02 eV (1.2%), where the percentages are of those energies' mean size.", "method": "Plane-wave PAW DFT in our DFT code. rev-vdW-DF2 made the structures and vibrations, from starts that learned potentials proposed, and r²SCAN+rVV10, optB88-vdW and RPBE are single points on those structures. optB88-vdW is close kin to rev-vdW-DF2, so their agreement shows little. RPBE has no dispersion, so it binds large fragments too weakly, to the slab and to each other. A star marks what is adsorbed. Energies are electronic, with no zero-point energy unless they say so. PET-MAD ran with D3 dispersion. The slab is Al72Ru54, with its lowest 72 atoms held, in a cell of 1.61 nm² by 30 Å, with a dipole correction. Its k-mesh is 2×2 shifted for structures and 3×3 for energies, which are extrapolated from a Gaussian smearing of 0.2 eV. Each energy had a search for lower electronic states. rev-vdW-DF2's also tested for a magnet, and the other methods have spin only where it found one. In a bond or a structure the slab's atoms are marked (s) and the layer's (l), and z is from the slab's highest atom under the layer alone. Atoms count as bonded within 1.22 times the sum of their covalent radii plus 0.1 Å, and hollows of different stacking aren't told apart. Wavenumbers are with the slab held still, so by the reduced mass the stretch of a bond to one of its atoms is too low, by up to about half where that atom is much the lighter. The layer is held still too, so the stretch of a heavy atom's bond to one of its light atoms can be several times too low. The layer's copies are spectators, and whatever the equation names is added to them. Every structure has that same count, which stay whole on the slab but are arranged anew, and its energy is taken against the layer alone, as its own search arranged it, which needn't be the lowest way. What is added can squeeze the spectators into the rest of a small cell, which can cost more than on a wide face at this coverage. Only a metal atom that is added, bare or in a complex, may bond to spectators, and not if one of its ligands is their like. Any other bond to one counts as another species, and so as another step. Whether such a layer would form, or last at a process's temperature, isn't tested here.", "the_layer_alone_in_rev-vdW-DF2": {"copies_by_their_bonds": {"H to 1 Ru": 13, "H to 1 Al": 9}}, "known_errors": ["Against 9 binding energies of H, O and small molecules on Ru, Rh and Ir, derived from measurements, the mean absolute error was 0.33 eV (29% of the mean size) in rev-vdW-DF2, 0.49 (43%) in r²SCAN+rVV10, 0.33 (29%) in optB88-vdW and 0.29 (25%) in RPBE. In rev-vdW-DF2, all of them were too strong. RPBE's error is mostly that of NH₃ and two alkanes, which it binds too weakly or not at all. In rev-vdW-DF2, 7 differences between them of over 0.2 eV (0.61 on average) were 25% off, and 100% had the right sign. So rev-vdW-DF2 missed our pass mark (0.2 eV and 25%, with differences under 50% off and 85% right in sign). Trends between faces are barely tested. No measured case had a halogen, a precursor or a large ligand, or was on Mo or a compound.", "In all 26 whole reactions that were checked against tabulated enthalpies (of metal halides, carbonyls and RuO₄), all four methods put the way from the gaseous precursor to the film too far uphill, by a mean 1.6 to 1.9 eV a molecule (47% to 57% of the mean size). Their spread doesn't show this error, and how it's shared among the steps is unknown.", "That check is of clean faces. Among spectators only two values were checked, water's binding among O on Ru and CO's barrier to burning among O on Rh (with 0.44 of a layer, against the measured 0.5), and the mean absolute error was 0.18 eV (20% of the mean size) in rev-vdW-DF2, 0.33 (37%) in r²SCAN+rVV10, 0.18 (21%) in optB88-vdW and 0.27 (30%) in RPBE. These are too few for a pass.", "A lower arrangement may exist. A fragment that is no step's reactant has seldom had such a start.", "Of 161 random states and tops on covered faces, a search twice as long from another seed found one lower by over 0.1 eV for 29 (18%), by 1.12 eV at most, and only a higher one for 25. It found one for 1 of the 2 that had none.", "In 14 random cases with no spin in the narrower cells, VASP's r²SCAN+rVV10 gave the saddles' heights over their two ends within 0.008 eV of this program's on average (1.0% of their mean size), and 0.04 eV at worst."], "search": "The learned potential PET-MAD relaxed 56 starts, and then 48 changes to the lowest. The starts brought the free molecule down onto the layer or into a hole in it, or took its poses from the clean face, so a lower form may lie behind a barrier. Another learned potential relaxed the lowest again. DFT relaxed 5 of the proposed structures.", "reaction": "Ru(EtCp)2(g) → Ru(EtCp)2*", "its_energy_eV": {"covered": {"rev-vdW-DF2": -1.61, "signs": "too near zero to tell"}, "clean": {"rev-vdW-DF2": -0.75, "r²SCAN+rVV10": -0.79, "optB88-vdW": -0.88, "RPBE": 0.29}}, "rise_from_the_clean_face_eV": {"rev-vdW-DF2": -0.87, "signs": "agree"}, "in_rev-vdW-DF2": {"bonded": "C to 1 Al", "bonded_on_the_clean_face": "no bond to the slab", "bonds_to_the_slab_Å": {"C12–Al(s)": [2.45]}, "own_bonds_Å": {"C2–C6": 1.52, "Ru1–C9": 2.19, "C6–C9": 1.5, "Ru1–C10": 2.17, "C9–C10": 1.44, "Ru1–C12": 2.18, "C10–C12": 1.46, "Ru1–C14": 2.16, "C12–C14": 1.46, "Ru1–C16": 2.21, "C9–C16": 1.45, "C14–C16": 1.44, "C18–C22": 1.53, "Ru1–C25": 2.19, "C22–C25": 1.5, "Ru1–C26": 2.18, "C25–C26": 1.44, "Ru1–C28": 2.18, "C26–C28": 1.43, "Ru1–C30": 2.18, "C28–C30": 1.43, "Ru1–C32": 2.18, "C25–C32": 1.44, "C30–C32": 1.43}, "bader_charge_e": -0.05, "bader_charges_e": {"Ru1": 0.64, "C2": 0.03, "C6": 0.07, "C9": -0.1, "C10": -0.18, "C12": -0.35, "C14": -0.16, "C16": -0.19, "C18": 0.03, "C22": 0.07, "C25": -0.08, "C26": -0.11, "C28": -0.1, "C30": -0.1, "C32": -0.11}, "work_function_eV": {"the_layer_alone": 5.13, "with_it": 3.87}, "wavenumbers_cm-1": "25 33 37 50 54 67 73 91 99 122 140 167 183 222 230 249 286 339 368 376 410 416 429 451 470 552 568 581 596 613 621 729 767 800 808 812 815 831 846 854 863 873 881 890 910 962 967 990 1002 1008 1026 1030 1033 1039 1043 1045 1060 1173 1180 1191 1215 1218 1248 1285 1300 1311 1317 1346 1349 1357 1363 1370 1383 1385 1424 1430 1439 1443 1448 1451 1457 2698 2907 2935 2945 2955 2966 2997 3010 3013 3019 3022 3071 3091 3121 3125 3135 3142 3152", "to_the_nearest_spectators_Å": ["H15–H(l) 2.14", "H13–H(l) 2.14", "H15–H(l) 2.21"]}, "notes": ["Ru(EtCp)2* is bound differently on the clean face (no bond to the slab), so the two faces' values are of unlike states."], "run_times": ["a search for a fragment's layers with the learned potential PET-MAD (164 atoms): 2,407 s on 16 vCPUs (Intel Xeon).", "anneals by molecular dynamics, and relaxations with a learned potential, and not DFT (148 atoms): 83 s on one shared H100.", "relaxations with a learned potential, and not DFT, 2 runs (148 to 181 atoms): 1 to 7 s each on one shared H100.", "rev-vdW-DF2 relaxation of a slab in our DFT code, 9 runs (148 to 181 atoms): 71 to 1,463 s each on 16 vCPUs (AMD EPYC, Intel Xeon).", "rev-vdW-DF2 single point on a slab in our DFT code, with a search for lower electronic states, 4 runs (148 to 181 atoms): 125 to 319 s each on 16 vCPUs (AMD EPYC, Intel Xeon).", "a search for a fragment's poses with the learned potential PET-MAD (159 atoms): 1,028 s on 16 vCPUs (AMD EPYC).", "a search for a fragment's poses among spectators with the learned potential PET-MAD (181 atoms): 797 s on 16 vCPUs (Intel Xeon).", "r²SCAN+rVV10 single point on a slab in our DFT code, with a search for lower electronic states, 2 runs (148 to 181 atoms): 292 to 366 s each on 16 vCPUs (AMD EPYC, Intel Xeon).", "optB88-vdW single point on a slab in our DFT code, with a search for lower electronic states, 2 runs (148 to 181 atoms): 82 to 98 s each on 16 vCPUs (AMD EPYC).", "RPBE single point on a slab in our DFT code, with a search for lower electronic states, 2 runs (148 to 181 atoms): 68 to 73 s each on 16 vCPUs (AMD EPYC).", "rev-vdW-DF2 force constants of an adsorbate by finite differences in our DFT code, 6 runs (181 atoms): 940 to 1,757 s each on 16 vCPUs (AMD EPYC, Intel Xeon)."]}